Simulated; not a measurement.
{"formula": "Li2DyYS4", "space_group": "P2/m", "property": "refractive index and optical absorption", "method": {"name": "r²SCAN by independent particles, moved to HSE06's gap, without excitons, local fields, phonons or spin–orbit coupling", "program": "our DFT code", "known_error": "We have no test with 4f electrons held in the core, and in our tests on 54 other crystals with direct gaps over 1.2 eV, it missed the refractive index measured below the gap by 3% on average."}, "notes": ["The 4f electrons of Dy are held in the core, so every transition from or to them is missing, and the real crystal can absorb light below these onsets.", "The onsets share the error of HSE06's gap. In our tests on six semiconductors with 4f electrons in the core, HSE06's gap was narrower than the measured one, mostly an edge of absorption, by 0.35 eV on average and by up to 0.6.", "The remaining notes are on the crystal's structure and ground state.", "Dy is calculated as trivalent, with its 4f electrons held in the core, so their moment and levels are left out. Its PAW file is pslibrary's, regenerated with an added f projector that was set by agreement with VASP.", "The gap in r²SCAN is usually too narrow, but the 4f levels that are left out, above all Pr's and Tb's, can really lie inside a wide gap, and make the real one narrower still."], "structure": {"cell": {"a": 6.571, "b": 3.906, "c": 6.765, "beta": 110.06}, "sites": [["Li", "1a", 0, 0, 0], ["Li", "1f", 0, 0.5, 0.5], ["Dy", "1e", 0.5, 0.5, 0], ["Y", "1g", 0.5, 0, 0.5], ["S", "2m", 0.2505, 0, 0.7505], ["S", "2n", 0.2503, 0.5, 0.2498]], "relaxed_in": "r²SCAN", "starting_structure": "a calculated one from the Alexandria database"}, "values": {"refractive_index_at_long_wavelengths": 2.32, "electronic_permittivity": 5.38, "refractive_index_at_589_nm": 2.44, "refractive_index_at_589_nm_by_polarisation": {"perpendicular to the bc plane": 2.36, "along c": 2.47, "along b": 2.47}, "birefringence_at_long_wavelengths": 0.091, "birefringence_at_589_nm": 0.112, "abbe_number": 15, "onset_of_direct_absorption_at_1_per_μm_eV": 3.86, "onset_above_band_gap_eV": 0.99, "onset_of_direct_absorption_at_10_per_μm_eV": 3.92, "direct_absorption_at_589_nm_per_μm": 0, "efficiency_of_an_ideal_solar_cell_0.5_μm_thick_by_direct_absorption_percent": 0.1}, "ground_state": {"method": "r²SCAN", "program": "our DFT code", "energy_above_hull_meV_per_atom": 0, "magnetic_order_without_4f_moments": "none"}, "notes_on_the_results": {"notes": ["Every transition is moved up by 0.52 eV, which makes the least direct gap 2.88 eV, as in HSE06. That is also its band gap, to within 0.02 eV.", "The transition across r²SCAN's least direct gap, at Γ, is forbidden or nearly so: its Kane energy 2|p|²/m is under 0.01 eV. The first transition at that point whose mean Kane energy is 1 eV or more lies 1.02 eV higher.", "Direct absorption that is under 1 per μm, but can still matter in a thick piece, begins at the least direct gap of 2.88 eV.", "The polarisations' onsets lie close together: their spread, from where one reaches 1 per μm to where all do, is 0.02 eV.", "Up to 10 eV, the mean ε₂, smoothed by 0.1 eV, has peaks of 9.7 at 4.6 eV and 10 at 6.9 eV.", "Sunlight (AM1.5G) offers 2.6 mA/cm² above the band gap of 2.87 eV, of which a film 500 nm thick on a mirror, with no reflection at its front, absorbs 0.1. With only the radiative loss of a perfect absorber with that gap, a film's efficiency would be 0.1%."]}, "run_times": {"this_property": ["Our DFT code, HSE06 single point with band energies (8 atoms, 54 k-points, bands at 3 k-points): 52 s on 16 vCPUs (Intel Xeon).", "Our DFT code, r²SCAN single point with independent-particle optics (8 atoms, 96 k-points, 68 bands, k·p interpolation between the k-points): 64 s on 4 vCPUs (Intel Xeon).", "Our DFT code, r²SCAN single point with independent-particle optics (8 atoms, 96 k-points, 1 k-point for the optics, 24 empty bands): 20 s on 4 vCPUs (Intel Xeon).", "Together these used 19 vCPU-minutes."]}}